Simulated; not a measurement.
{"conductor": "RuAl (CsCl type)", "space_group": "Pm-3m (221)", "shape": "a free-standing (110) film", "atoms_in_the_bare_cut's_repeat": "Al5Ru5", "cover_on_the_upper_face": "O", "nominal_thickness_nm_at_r²SCAN's_lattice": 1.05, "series": ["The (110) films of RuAl (CsCl type), with O on the upper face", "Covers on the 1.05 nm (110) film of RuAl (CsCl type)"], "about": "The ballistic conductance counts the channels that are open along the current, with the atoms at rest. It's the most that this perfect periodic structure could pass, with ideal contacts, and isn't a resistivity: a real line conducts far less once it's longer than a mean free path, and roughness can scatter its surface's states most.", "method": "Plane-wave PAW DFT in VASP, in r²SCAN, PBEsol and RPBE, at 450 eV, with the datasets O, Al and Ru_pv, about 13 Å of vacuum and no dipole correction. The structure is r²SCAN's, and in PBEsol and RPBE it's scaled evenly to that method's own bulk volume, without being relaxed again. The self-consistent run, which gives the work function, has a Gaussian smearing of 0.06 eV, and k-points that span 60 Å or more. In its fixed potential we took the bands and their slopes at 176 k-points in r²SCAN. Our own script then continued each level linearly across its cell of that mesh, found the chemical potential at 300 K, and averaged the number of open channels over the electrons' energies. The bulk's values are calculated likewise, along the same direction. The nominal thickness is that of a layer that holds the conductor's atoms at the bulk's mean volume for an atom. The adsorption energy is over the bare film and half of a molecule of O2, at 0 K and with no zero-point energy, so a negative one binds. 1 fΩ m² is 10⁻¹⁵ Ω m², and one quantum is 77.5 µS.", "structure_found_by": "It's a flat cut through the crystal. It keeps r²SCAN's bulk lattice along its plane, in the shortest repeat. PBEsol relaxed all its atoms, both as cut and from a shaken start with no symmetry. The shaken one ended no lower, to within 5 meV, so r²SCAN then relaxed the other. Longer repeats and other packings weren't searched, so it needn't be the lowest form, and a real film might reconstruct or break up. One O atom in each repeat was then set on the upper face at 6 places in turn, and the whole film was shaken and relaxed in PBEsol. Those ended up to 1.74 eV apart, and r²SCAN relaxed the lowest, in any symmetry that it nearly had and that cost it no energy. It did the same for the next that was over 0.02 eV higher, and this is the lower of the two. Other coverages, other orders and starts beneath the face weren't tried. The cover has one atom in each repeat of the bare film, or 7.9 per nm². It's perfectly ordered, so it changes the bands but scatters nothing. Its atoms lie 3.0 Å apart, in rows that are 4.2 Å apart and run at 0° to [001] and 90° to [1-10]. r²SCAN's relaxation has 0.1 eV of smearing, and k-points that span 40 Å or more. With those it also tried a start with parallel moments and one with mixed signs. The cell is 0.016 eV lower with moments, so it was relaxed again with them, and the other methods start from those. Each method's final run also started from larger moments, whose state is taken, with no further relaxation, if it's over 3 meV lower. Another magnetic order may be lower still. The bare film, with which it's compared, is magnetic.", "tests": "Our sums gave free electrons' exact conductance within 1% in one, two and three dimensions, but they can miscount at a node or a small gap, usually upwards, unless the mesh there is very fine. Several metals' bulk conductances are within about 1% of those that a second code, our DFT code, gave by another method, and CoSi's and CuAl2's within 3%. A finer mesh moved most tested bulks' by at most about 1%. In seven films, of Cu, Ru, Mo, NiAl, MoP, CoSi and NbAs, a cutoff of 600 eV, 5 Å more vacuum, denser k-points or a finer mesh for the bands moved r²SCAN's conductance by at most 1.1%, its excess energy by 0.4% and its work function by 0.03 eV (0.7%). ", "lab_check": "The conductance hasn't been checked against measurements. The work functions missed our check, on 24 clean faces of ten elements, in films of 1.5 nm or more, against Derry, Kern and Worth's recommended values (as arXiv:1902.07811 quotes them). On average r²SCAN's were 0.28 eV (5.9%) off, PBEsol's 0.20 eV (4.2%) and RPBE's 0.41 eV (8.7%), mostly too low, where our mark was 5%. Their changes between faces were 38 to 43% off, against a mark of 35%, though about 89% had the right sign.", "doubts": ["Some of these results are doubtful; see the notes after them."], "results": {"r²SCAN": {"ballistic_conductance_along": {"[001]": {"in_quanta_of_2e2_over_h_per_nm_of_width": 13.8, "per_area_of_the_cross_section_per_fOhm_m2": 1.02, "the_bulk's_per_fOhm_m2": 1.27, "over_the_bulk's": 0.802, "over_the_bare_film's": 0.903, "quanta_with_the_chemical_potential_shifted_by_eV": {"-0.2": 15.4, "-0.1": 14.7, "+0.1": 13.2, "+0.2": 11.8}, "percent_in_the_up_spin": 45, "conductivity_over_the_bulk's_if_all_states_had_one_lifetime": 0.591}, "[1-10]": {"in_quanta_of_2e2_over_h_per_nm_of_width": 9.68, "per_area_of_the_cross_section_per_fOhm_m2": 0.711, "the_bulk's_per_fOhm_m2": 1.36, "over_the_bulk's": 0.522, "over_the_bare_film's": 0.776, "quanta_with_the_chemical_potential_shifted_by_eV": {"-0.2": 10.9, "-0.1": 10.6, "+0.1": 8.8, "+0.2": 8.11}, "percent_in_the_up_spin": 41, "conductivity_over_the_bulk's_if_all_states_had_one_lifetime": 0.339}}, "density_of_states_at_the_chemical_potential_per_eV_and_atom_of_the_conductor": 0.784, "the_bulk's_density_of_states": 0.773, "mean_of_the_two_faces'_work_functions_eV": 5.28, "adsorption_energy_eV_per_atom": -3.28, "moments_in_the_atoms'_spheres_muB": {"least": -0.02, "most": 0.6, "sum": 1.79}}, "PBEsol": {"lengths_scaled_by": 0.9978, "ballistic_conductance_along": {"[001]": {"in_quanta_of_2e2_over_h_per_nm_of_width": 16.4, "per_area_of_the_cross_section_per_fOhm_m2": 1.21, "the_bulk's_per_fOhm_m2": 1.28, "over_the_bulk's": 0.942, "over_the_bare_film's": 1.03, "quanta_with_the_chemical_potential_shifted_by_eV": {"-0.2": 18.0, "-0.1": 17.7, "+0.1": 14.2, "+0.2": 13.2}, "conductivity_over_the_bulk's_if_all_states_had_one_lifetime": 0.606}, "[1-10]": {"in_quanta_of_2e2_over_h_per_nm_of_width": 10.7, "per_area_of_the_cross_section_per_fOhm_m2": 0.791, "the_bulk's_per_fOhm_m2": 1.37, "over_the_bulk's": 0.577, "over_the_bare_film's": 0.857, "quanta_with_the_chemical_potential_shifted_by_eV": {"-0.2": 11.6, "-0.1": 11.0, "+0.1": 9.43, "+0.2": 8.14}, "conductivity_over_the_bulk's_if_all_states_had_one_lifetime": 0.351}}, "density_of_states_at_the_chemical_potential_per_eV_and_atom_of_the_conductor": 1.06, "the_bulk's_density_of_states": 0.794, "mean_of_the_two_faces'_work_functions_eV": 5.28, "adsorption_energy_eV_per_atom": -3.17, "moments_in_the_atoms'_spheres_muB": "none"}, "RPBE": {"lengths_scaled_by": 1.0125, "ballistic_conductance_along": {"[001]": {"in_quanta_of_2e2_over_h_per_nm_of_width": 15.6, "per_area_of_the_cross_section_per_fOhm_m2": 1.13, "the_bulk's_per_fOhm_m2": 1.24, "over_the_bulk's": 0.914, "over_the_bare_film's": 1.01, "quanta_with_the_chemical_potential_shifted_by_eV": {"-0.2": 17.6, "-0.1": 17.1, "+0.1": 14.2, "+0.2": 12.6}, "conductivity_over_the_bulk's_if_all_states_had_one_lifetime": 0.595}, "[1-10]": {"in_quanta_of_2e2_over_h_per_nm_of_width": 10.6, "per_area_of_the_cross_section_per_fOhm_m2": 0.77, "the_bulk's_per_fOhm_m2": 1.33, "over_the_bulk's": 0.58, "over_the_bare_film's": 0.849, "quanta_with_the_chemical_potential_shifted_by_eV": {"-0.2": 11.2, "-0.1": 10.8, "+0.1": 9.38, "+0.2": 7.82}, "conductivity_over_the_bulk's_if_all_states_had_one_lifetime": 0.361}}, "density_of_states_at_the_chemical_potential_per_eV_and_atom_of_the_conductor": 1.11, "the_bulk's_density_of_states": 0.855, "mean_of_the_two_faces'_work_functions_eV": 5.08, "adsorption_energy_eV_per_atom": -2.77, "moments_in_the_atoms'_spheres_muB": "none"}}, "agreement_on_the_conductance_per_area": {"[001]": {"range_across_methods_as_percent_of_their_mean": 17, "it_is": "below the bulk's in every method"}, "[1-10]": {"range_across_methods_as_percent_of_their_mean": 11, "it_is": "below the bulk's in every method"}}, "inside_the_film": {"about": "In r²SCAN. The shares of the conductance along [001] weigh each state by its projections on the atoms' spheres, which favour d orbitals.", "layers": 5, "spacings_of_the_top_layers_in_the_bulk_and_here_A": [[2.109, 2.179], [2.109, 2.115], [2.109, 2.11]], "the_cover": {"atoms_per_nm2": 7.9, "height_over_the_conductor's_highest_atom_A": 0.87, "bonds_within_1.25_times_its_shortest_A": {"Al": [1.8, 1.8], "Ru": [2.15]}, "percent_of_the_conductance": 1.2}, "percent_of_the_conductance_by_layer_from_the_top": [["AlRu", 19.1], ["AlRu", 20.5], ["AlRu", 16.0], ["AlRu", 21.2], ["AlRu", 22.0]]}, "structure_in_r²SCAN": {"repeat_A": [[2.983, 0.0, 0.0], [0.0, 4.2186, 0.0]], "currents'_directions": {"[001]": [1.0, 0.0, 0.0], "[1-10]": [0.0, 1.0, 0.0]}, "atoms_A": [["Al", 1.538, 2.112, 7.512], ["Ru", 0.046, 0.002, 7.462], ["Al", 1.538, 0.014, 9.558], ["Ru", 0.046, 2.125, 9.6], ["Al", 1.538, 2.142, 11.714], ["Ru", 0.046, 0.029, 11.663], ["Al", 1.538, 0.101, 13.695], ["Ru", 0.046, 2.162, 13.912], ["Al", 1.538, 1.854, 16.256], ["Ru", 0.046, -0.23, 15.71], ["O", 0.046, 2.372, 17.122]], "their_moments_muB": [-0.02, 0.48, -0.01, 0.14, -0.01, 0.04, -0.01, 0.53, -0.02, 0.58, 0.0]}, "notes_on_the_results": {"doubts": ["It has moments in r²SCAN, unlike the bulk in these runs. r²SCAN tends to overestimate a metal's moments, so they may be too large or spurious.", "The methods differ by over half on the largest moment, which is part of their spread."]}, "run_times": ["r²SCAN relaxation of a bulk crystal, in VASP (2 atoms): 20 s on 16 vCPUs (AMD EPYC).", "r²SCAN bands of a bulk crystal, in VASP (2 atoms): 431 s on 16 vCPUs (Intel Xeon).", "PBEsol relaxation of a bulk crystal, in VASP, 2 runs (2 atoms): 6 to 12 s each on 16 vCPUs (AMD EPYC, Intel Xeon).", "PBEsol bands of a bulk crystal, in VASP (2 atoms): 132 s on 16 vCPUs (Intel Xeon).", "RPBE relaxation of a bulk crystal, in VASP, 2 runs (2 atoms): 7 to 16 s each on 16 vCPUs (AMD EPYC).", "RPBE bands of a bulk crystal, in VASP (2 atoms): 176 s on 16 vCPUs (Intel Xeon).", "PBEsol relaxation of a film, in VASP, 10 runs (10 to 11 atoms): 65 to 1,436 s each on 16 vCPUs (AMD EPYC).", "r²SCAN relaxation of a film, in VASP, 6 runs (10 to 11 atoms): 289 to 1,716 s each on 16 vCPUs (AMD EPYC, Intel Xeon).", "r²SCAN single point of a film, in VASP, 9 runs (10 to 11 atoms): 436 to 1,536 s each on 16 vCPUs (AMD EPYC, Intel Xeon).", "r²SCAN bands of a film, in VASP, 2 runs (10 to 11 atoms): 2,312 to 3,180 s each on 16 vCPUs (AMD EPYC, Intel Xeon).", "r²SCAN single point of a bulk crystal, in VASP (2 atoms): 220 s on 16 vCPUs (AMD EPYC).", "PBEsol bands of a film, in VASP, 2 runs (10 to 11 atoms): 661 to 1,177 s each on 16 vCPUs (AMD EPYC).", "PBEsol single point of a film, in VASP, 3 runs (10 to 11 atoms): 315 to 468 s each on 16 vCPUs (AMD EPYC, Intel Xeon).", "PBEsol single point of a bulk crystal, in VASP (2 atoms): 42 s on 16 vCPUs (AMD EPYC).", "RPBE bands of a film, in VASP, 2 runs (10 to 11 atoms): 776 to 852 s each on 16 vCPUs (AMD EPYC).", "RPBE single point of a film, in VASP, 3 runs (10 to 11 atoms): 378 to 573 s each on 16 vCPUs (AMD EPYC).", "RPBE single point of a bulk crystal, in VASP (2 atoms): 80 s on 16 vCPUs (AMD EPYC).", "r²SCAN relaxation of a molecule, in VASP, 2 runs (2 atoms): 24 to 63 s each on 16 vCPUs (AMD EPYC).", "r²SCAN single point of a molecule, in VASP (2 atoms): 34 s on 16 vCPUs (AMD EPYC).", "PBEsol relaxation of a molecule, in VASP, 2 runs (2 atoms): 14 to 30 s each on 16 vCPUs (AMD EPYC).", "PBEsol single point of a molecule, in VASP (2 atoms): 14 s on 16 vCPUs (AMD EPYC).", "RPBE relaxation of a molecule, in VASP, 2 runs (2 atoms): 17 to 28 s each on 16 vCPUs (AMD EPYC).", "RPBE single point of a molecule, in VASP (2 atoms): 13 s on 16 vCPUs (AMD EPYC)."]}